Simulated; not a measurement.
{"series": "insertion in a surface bond, as the face changes (reaction: SiCl₂(g) + CH₃* → CH₂(SiHCl₂)*; crystal: 4H-SiC; cover of the other sites: H; other atom's group: H)", "what_changes": "the face", "about": "These values are gathered from the members' own records, and the series may have further members that aren't given here. A pair of members is compared in the methods that have both. The methods disagree on it if two put it in opposite orders, each by more than any stated margin, and it's otherwise too close to tell if one is within that margin. Signs are counted likewise. A percentage is null where the mean size is within the margin. Agreement between methods doesn't show that they're right.", "quantities": [{"quantity": "the barrier from the lowest earlier minimum on the surface to the saddle, in eV", "methods_and_checks": ["Plane-wave PAW DFT on slabs in the DFT code, with no zero-point terms. A learned potential proposed the structures, r²SCAN+rVV10 converged them, and any other method is a single point on those. This sort of step hasn't been checked against measurements. Where 17 of our saddles' energies from the gas were set against experiments, mostly for small molecules on silicon and metals, r²SCAN+rVV10 was off by 0.38 eV on average (70% of their mean size), and too low in 16. On the same structures the error was 0.30 eV (55%) in rev-vdW-DF2, 0.28 eV (51%) in RPBE. RPBE has no dispersion term, so can put a state that dispersion binds, as it does a large adsorbed molecule, far too high. The methods' agreement is therefore also counted without it. A value “on a cluster” is a hybrid's on the slab, corrected to the named method on a cluster that is cut from it, and so isn't independent of that hybrid's."], "members": [{"member": "(000-1) with bilayer steps, at a surface Si atom at a step's edge", "r²SCAN+rVV10": 2.04, "CCSD(T) on a cluster": 2.19, "HSE06-D3(BJ)": 2.27, "rev-vdW-DF2": 2.11, "RPBE": 1.92, "ωB97M-V": 2.36}, {"member": "(000-1), at a surface C atom", "r²SCAN+rVV10": 1.76, "CCSD(T) on a cluster": 1.97, "HSE06-D3(BJ)": 1.91, "rev-vdW-DF2": 1.83, "RPBE": 1.98, "ωB97M-V": 2.2}, {"member": "(0001) with bilayer steps, at a surface C atom at a step's edge", "r²SCAN+rVV10": 1.98, "CCSD(T) on a cluster": 2.16, "HSE06-D3(BJ)": 2.17, "rev-vdW-DF2": 2.02, "RPBE": 2.08, "ωB97M-V": 2.39}, {"member": "(0001), at a surface Si atom", "r²SCAN+rVV10": 1.89, "CCSD(T) on a cluster": 2.16, "HSE06-D3(BJ)": 2.12, "rev-vdW-DF2": 1.98, "RPBE": 1.99, "ωB97M-V": 2.33}], "agreement": {"margin": 0.03, "all methods but CCSD(T) on a cluster and RPBE": {"on_each_member's_sign": {"agree": 4, "disagree": 0}, "on_each_pair's_order": {"agree": 4, "disagree": 0, "too_close_to_tell": 2}}, "all methods": {"on_each_member's_sign": {"agree": 4, "disagree": 0}, "on_each_pair's_order": {"agree": 1, "disagree": 3, "too_close_to_tell": 2}}, "HSE06-D3(BJ) against r²SCAN+rVV10": {"on_each_member's_sign": {"agree": 4, "disagree": 0}, "on_each_pair's_order": {"agree": 6, "disagree": 0}, "mean_difference": 0.2, "mean_absolute_difference_as_percent_of_the_mean_size": 10.4, "mean_absolute_difference_in_changes_between_members_as_percent_of_their_mean_size": 30.1}, "rev-vdW-DF2 against r²SCAN+rVV10": {"on_each_member's_sign": {"agree": 4, "disagree": 0}, "on_each_pair's_order": {"agree": 6, "disagree": 0}, "mean_difference": 0.0675, "mean_absolute_difference_as_percent_of_the_mean_size": 3.5, "mean_absolute_difference_in_changes_between_members_as_percent_of_their_mean_size": 16.1}, "ωB97M-V against r²SCAN+rVV10": {"on_each_member's_sign": {"agree": 4, "disagree": 0}, "on_each_pair's_order": {"agree": 4, "disagree": 0, "too_close_to_tell": 2}, "mean_difference": 0.403, "mean_absolute_difference_as_percent_of_the_mean_size": 21.0, "mean_absolute_difference_in_changes_between_members_as_percent_of_their_mean_size": 41.9}, "CCSD(T) on a cluster against r²SCAN+rVV10": {"on_each_member's_sign": {"agree": 4, "disagree": 0}, "on_each_pair's_order": {"agree": 3, "disagree": 0, "too_close_to_tell": 3}, "mean_difference": 0.203, "mean_absolute_difference_as_percent_of_the_mean_size": 10.6, "mean_absolute_difference_in_changes_between_members_as_percent_of_their_mean_size": 41.9}, "RPBE against r²SCAN+rVV10": {"on_each_member's_sign": {"agree": 4, "disagree": 0}, "on_each_pair's_order": {"agree": 2, "disagree": 3, "too_close_to_tell": 1}, "mean_difference": 0.075, "mean_absolute_difference_as_percent_of_the_mean_size": 7.0, "mean_absolute_difference_in_changes_between_members_as_percent_of_their_mean_size": 109.7}}}, {"quantity": "the largest rise on the whole way from the reactants to the products, any desorption included, in eV", "methods_and_checks": ["Plane-wave PAW DFT on slabs in the DFT code, with no zero-point terms. A learned potential proposed the structures, r²SCAN+rVV10 converged them, and any other method is a single point on those. This sort of step hasn't been checked against measurements. Where 17 of our saddles' energies from the gas were set against experiments, mostly for small molecules on silicon and metals, r²SCAN+rVV10 was off by 0.38 eV on average (70% of their mean size), and too low in 16. On the same structures the error was 0.30 eV (55%) in rev-vdW-DF2, 0.28 eV (51%) in RPBE. RPBE has no dispersion term, so can put a state that dispersion binds, as it does a large adsorbed molecule, far too high. The methods' agreement is therefore also counted without it. A value “on a cluster” is a hybrid's on the slab, corrected to the named method on a cluster that is cut from it, and so isn't independent of that hybrid's."], "members": [{"member": "(000-1) with bilayer steps, at a surface Si atom at a step's edge", "r²SCAN+rVV10": 2.04, "CCSD(T) on a cluster": 2.19, "HSE06-D3(BJ)": 2.27, "rev-vdW-DF2": 2.11, "RPBE": 1.96, "ωB97M-V": 2.36}, {"member": "(000-1), at a surface C atom", "r²SCAN+rVV10": 1.76, "CCSD(T) on a cluster": 1.97, "HSE06-D3(BJ)": 1.91, "rev-vdW-DF2": 1.83, "RPBE": 2.11, "ωB97M-V": 2.2}, {"member": "(0001) with bilayer steps, at a surface C atom at a step's edge", "r²SCAN+rVV10": 1.98, "CCSD(T) on a cluster": 2.16, "HSE06-D3(BJ)": 2.17, "rev-vdW-DF2": 2.02, "RPBE": 2.17, "ωB97M-V": 2.39}, {"member": "(0001), at a surface Si atom", "r²SCAN+rVV10": 1.89, "CCSD(T) on a cluster": 2.16, "HSE06-D3(BJ)": 2.12, "rev-vdW-DF2": 1.98, "RPBE": 2.15, "ωB97M-V": 2.33}], "agreement": {"margin": 0.03, "all methods but CCSD(T) on a cluster and RPBE": {"on_each_member's_sign": {"agree": 4, "disagree": 0}, "on_each_pair's_order": {"agree": 4, "disagree": 0, "too_close_to_tell": 2}}, "all methods": {"on_each_member's_sign": {"agree": 4, "disagree": 0}, "on_each_pair's_order": {"agree": 2, "disagree": 3, "too_close_to_tell": 1}}, "HSE06-D3(BJ) against r²SCAN+rVV10": {"on_each_member's_sign": {"agree": 4, "disagree": 0}, "on_each_pair's_order": {"agree": 6, "disagree": 0}, "mean_difference": 0.2, "mean_absolute_difference_as_percent_of_the_mean_size": 10.4, "mean_absolute_difference_in_changes_between_members_as_percent_of_their_mean_size": 30.1}, "rev-vdW-DF2 against r²SCAN+rVV10": {"on_each_member's_sign": {"agree": 4, "disagree": 0}, "on_each_pair's_order": {"agree": 6, "disagree": 0}, "mean_difference": 0.0675, "mean_absolute_difference_as_percent_of_the_mean_size": 3.5, "mean_absolute_difference_in_changes_between_members_as_percent_of_their_mean_size": 16.1}, "ωB97M-V against r²SCAN+rVV10": {"on_each_member's_sign": {"agree": 4, "disagree": 0}, "on_each_pair's_order": {"agree": 4, "disagree": 0, "too_close_to_tell": 2}, "mean_difference": 0.403, "mean_absolute_difference_as_percent_of_the_mean_size": 21.0, "mean_absolute_difference_in_changes_between_members_as_percent_of_their_mean_size": 41.9}, "CCSD(T) on a cluster against r²SCAN+rVV10": {"on_each_member's_sign": {"agree": 4, "disagree": 0}, "on_each_pair's_order": {"agree": 3, "disagree": 0, "too_close_to_tell": 3}, "mean_difference": 0.203, "mean_absolute_difference_as_percent_of_the_mean_size": 10.6, "mean_absolute_difference_in_changes_between_members_as_percent_of_their_mean_size": 41.9}, "RPBE against r²SCAN+rVV10": {"on_each_member's_sign": {"agree": 4, "disagree": 0}, "on_each_pair's_order": {"agree": 2, "disagree": 3, "too_close_to_tell": 1}, "mean_difference": 0.18, "mean_absolute_difference_as_percent_of_the_mean_size": 11.5, "mean_absolute_difference_in_changes_between_members_as_percent_of_their_mean_size": 146.2}}}, {"quantity": "the saddle's energy from the gas, in eV", "methods_and_checks": ["Plane-wave PAW DFT on slabs in the DFT code, with no zero-point terms. A learned potential proposed the structures, r²SCAN+rVV10 converged them, and any other method is a single point on those. This sort of step hasn't been checked against measurements. Where 17 of our saddles' energies from the gas were set against experiments, mostly for small molecules on silicon and metals, r²SCAN+rVV10 was off by 0.38 eV on average (70% of their mean size), and too low in 16. On the same structures the error was 0.30 eV (55%) in rev-vdW-DF2, 0.28 eV (51%) in RPBE. RPBE has no dispersion term, so can put a state that dispersion binds, as it does a large adsorbed molecule, far too high. The methods' agreement is therefore also counted without it. A value “on a cluster” is a hybrid's on the slab, corrected to the named method on a cluster that is cut from it, and so isn't independent of that hybrid's."], "members": [{"member": "(000-1) with bilayer steps, at a surface Si atom at a step's edge", "r²SCAN+rVV10": 1.33, "CCSD(T) on a cluster": 1.61, "HSE06-D3(BJ)": 1.37, "rev-vdW-DF2": 1.46, "RPBE": 1.96, "ωB97M-V": 1.75}, {"member": "(000-1), at a surface C atom", "r²SCAN+rVV10": 1.4, "CCSD(T) on a cluster": 1.69, "HSE06-D3(BJ)": 1.45, "rev-vdW-DF2": 1.51, "RPBE": 2.11, "ωB97M-V": 1.9}, {"member": "(0001) with bilayer steps, at a surface C atom at a step's edge", "r²SCAN+rVV10": 1.47, "CCSD(T) on a cluster": 1.74, "HSE06-D3(BJ)": 1.54, "rev-vdW-DF2": 1.56, "RPBE": 2.17, "ωB97M-V": 1.97}, {"member": "(0001), at a surface Si atom", "r²SCAN+rVV10": 1.52, "CCSD(T) on a cluster": 1.8, "HSE06-D3(BJ)": 1.56, "rev-vdW-DF2": 1.63, "RPBE": 2.15, "ωB97M-V": 1.97}], "agreement": {"margin": 0.03, "all methods but CCSD(T) on a cluster and RPBE": {"on_each_member's_sign": {"agree": 4, "disagree": 0}, "on_each_pair's_order": {"agree": 5, "disagree": 0, "too_close_to_tell": 1}}, "all methods": {"on_each_member's_sign": {"agree": 4, "disagree": 0}, "on_each_pair's_order": {"agree": 5, "disagree": 0, "too_close_to_tell": 1}}, "HSE06-D3(BJ) against r²SCAN+rVV10": {"on_each_member's_sign": {"agree": 4, "disagree": 0}, "on_each_pair's_order": {"agree": 5, "disagree": 0, "too_close_to_tell": 1}, "mean_difference": 0.05, "mean_absolute_difference_as_percent_of_the_mean_size": 3.5, "mean_absolute_difference_in_changes_between_members_as_percent_of_their_mean_size": 15.6}, "rev-vdW-DF2 against r²SCAN+rVV10": {"on_each_member's_sign": {"agree": 4, "disagree": 0}, "on_each_pair's_order": {"agree": 6, "disagree": 0}, "mean_difference": 0.11, "mean_absolute_difference_as_percent_of_the_mean_size": 7.7, "mean_absolute_difference_in_changes_between_members_as_percent_of_their_mean_size": 18.7}, "ωB97M-V against r²SCAN+rVV10": {"on_each_member's_sign": {"agree": 4, "disagree": 0}, "on_each_pair's_order": {"agree": 5, "disagree": 0, "too_close_to_tell": 1}, "mean_difference": 0.467, "mean_absolute_difference_as_percent_of_the_mean_size": 32.7, "mean_absolute_difference_in_changes_between_members_as_percent_of_their_mean_size": 45.3}, "CCSD(T) on a cluster against r²SCAN+rVV10": {"on_each_member's_sign": {"agree": 4, "disagree": 0}, "on_each_pair's_order": {"agree": 6, "disagree": 0}, "mean_difference": 0.28, "mean_absolute_difference_as_percent_of_the_mean_size": 19.6, "mean_absolute_difference_in_changes_between_members_as_percent_of_their_mean_size": 9.4}, "RPBE against r²SCAN+rVV10": {"on_each_member's_sign": {"agree": 4, "disagree": 0}, "on_each_pair's_order": {"agree": 5, "disagree": 0, "too_close_to_tell": 1}, "mean_difference": 0.667, "mean_absolute_difference_as_percent_of_the_mean_size": 46.7, "mean_absolute_difference_in_changes_between_members_as_percent_of_their_mean_size": 48.4}}}, {"quantity": "the adsorption energy, in eV", "methods_and_checks": ["Plane-wave PAW DFT on slabs in the DFT code, with no zero-point terms. A learned potential proposed the structures, r²SCAN+rVV10 converged them, and any other method is a single point on those. This sort of step hasn't been checked against measurements. Where 17 of our saddles' energies from the gas were set against experiments, mostly for small molecules on silicon and metals, r²SCAN+rVV10 was off by 0.38 eV on average (70% of their mean size), and too low in 16. On the same structures the error was 0.30 eV (55%) in rev-vdW-DF2, 0.28 eV (51%) in RPBE. RPBE has no dispersion term, so can put a state that dispersion binds, as it does a large adsorbed molecule, far too high. The methods' agreement is therefore also counted without it. A value “on a cluster” is a hybrid's on the slab, corrected to the named method on a cluster that is cut from it, and so isn't independent of that hybrid's."], "members": [{"member": "(000-1) with bilayer steps, at a surface Si atom at a step's edge", "r²SCAN+rVV10": -0.71, "CCSD(T) on a cluster": -0.58, "HSE06-D3(BJ)": -0.9, "rev-vdW-DF2": -0.64, "RPBE": 0.04, "ωB97M-V": -0.61}, {"member": "(000-1), at a surface C atom", "r²SCAN+rVV10": -0.36, "CCSD(T) on a cluster": -0.28, "HSE06-D3(BJ)": -0.47, "rev-vdW-DF2": -0.32, "RPBE": 0.12, "ωB97M-V": -0.31}, {"member": "(0001) with bilayer steps, at a surface C atom at a step's edge", "r²SCAN+rVV10": -0.51, "CCSD(T) on a cluster": -0.42, "HSE06-D3(BJ)": -0.64, "rev-vdW-DF2": -0.46, "RPBE": 0.09, "ωB97M-V": -0.43}, {"member": "(0001), at a surface Si atom", "r²SCAN+rVV10": -0.37, "CCSD(T) on a cluster": -0.36, "HSE06-D3(BJ)": -0.56, "rev-vdW-DF2": -0.35, "RPBE": 0.16, "ωB97M-V": -0.36}], "agreement": {"margin": 0.03, "all methods but CCSD(T) on a cluster and RPBE": {"on_each_member's_sign": {"agree": 4, "disagree": 0}, "on_each_pair's_order": {"agree": 5, "disagree": 0, "too_close_to_tell": 1}}, "all methods": {"on_each_member's_sign": {"agree": 0, "disagree": 4}, "on_each_pair's_order": {"agree": 4, "disagree": 1, "too_close_to_tell": 1}}, "HSE06-D3(BJ) against r²SCAN+rVV10": {"on_each_member's_sign": {"agree": 4, "disagree": 0}, "on_each_pair's_order": {"agree": 5, "disagree": 0, "too_close_to_tell": 1}, "mean_difference": -0.155, "mean_absolute_difference_as_percent_of_the_mean_size": 31.8, "mean_absolute_difference_in_changes_between_members_as_percent_of_their_mean_size": 25.2}, "rev-vdW-DF2 against r²SCAN+rVV10": {"on_each_member's_sign": {"agree": 4, "disagree": 0}, "on_each_pair's_order": {"agree": 5, "disagree": 0, "too_close_to_tell": 1}, "mean_difference": 0.045, "mean_absolute_difference_as_percent_of_the_mean_size": 9.2, "mean_absolute_difference_in_changes_between_members_as_percent_of_their_mean_size": 13.4}, "ωB97M-V against r²SCAN+rVV10": {"on_each_member's_sign": {"agree": 4, "disagree": 0}, "on_each_pair's_order": {"agree": 5, "disagree": 0, "too_close_to_tell": 1}, "mean_difference": 0.06, "mean_absolute_difference_as_percent_of_the_mean_size": 12.3, "mean_absolute_difference_in_changes_between_members_as_percent_of_their_mean_size": 25.2}, "CCSD(T) on a cluster against r²SCAN+rVV10": {"on_each_member's_sign": {"agree": 4, "disagree": 0}, "on_each_pair's_order": {"agree": 5, "disagree": 0, "too_close_to_tell": 1}, "mean_difference": 0.0775, "mean_absolute_difference_as_percent_of_the_mean_size": 15.9, "mean_absolute_difference_in_changes_between_members_as_percent_of_their_mean_size": 31.1}, "RPBE against r²SCAN+rVV10": {"on_each_member's_sign": {"agree": 0, "disagree": 4}, "on_each_pair's_order": {"agree": 4, "disagree": 0, "too_close_to_tell": 2}, "mean_difference": 0.59, "mean_absolute_difference_as_percent_of_the_mean_size": 121.0, "mean_absolute_difference_in_changes_between_members_as_percent_of_their_mean_size": 73.9}}}, {"quantity": "the reaction energy, in eV", "methods_and_checks": ["Plane-wave PAW DFT on slabs in the DFT code, with no zero-point terms. A learned potential proposed the structures, r²SCAN+rVV10 converged them, and any other method is a single point on those. This sort of step hasn't been checked against measurements. Where 17 of our saddles' energies from the gas were set against experiments, mostly for small molecules on silicon and metals, r²SCAN+rVV10 was off by 0.38 eV on average (70% of their mean size), and too low in 16. On the same structures the error was 0.30 eV (55%) in rev-vdW-DF2, 0.28 eV (51%) in RPBE. RPBE has no dispersion term, so can put a state that dispersion binds, as it does a large adsorbed molecule, far too high. The methods' agreement is therefore also counted without it. A value “on a cluster” is a hybrid's on the slab, corrected to the named method on a cluster that is cut from it, and so isn't independent of that hybrid's."], "members": [{"member": "(000-1) with bilayer steps, at a surface Si atom at a step's edge", "r²SCAN+rVV10": -1.97, "CCSD(T) on a cluster": -1.88, "HSE06-D3(BJ)": -2.02, "rev-vdW-DF2": -1.61, "RPBE": -1.12, "ωB97M-V": -1.8}, {"member": "(000-1), at a surface C atom", "r²SCAN+rVV10": -1.64, "CCSD(T) on a cluster": -1.56, "HSE06-D3(BJ)": -1.73, "rev-vdW-DF2": -1.31, "RPBE": -0.73, "ωB97M-V": -1.49}, {"member": "(0001) with bilayer steps, at a surface C atom at a step's edge", "r²SCAN+rVV10": -1.62, "CCSD(T) on a cluster": -1.54, "HSE06-D3(BJ)": -1.69, "rev-vdW-DF2": -1.29, "RPBE": -0.72, "ωB97M-V": -1.46}, {"member": "(0001), at a surface Si atom", "r²SCAN+rVV10": -1.64, "CCSD(T) on a cluster": -1.58, "HSE06-D3(BJ)": -1.73, "rev-vdW-DF2": -1.31, "RPBE": -0.77, "ωB97M-V": -1.49}], "agreement": {"margin": 0.03, "all methods but CCSD(T) on a cluster and RPBE": {"on_each_member's_sign": {"agree": 4, "disagree": 0}, "on_each_pair's_order": {"agree": 3, "disagree": 0, "too_close_to_tell": 3}}, "all methods": {"on_each_member's_sign": {"agree": 4, "disagree": 0}, "on_each_pair's_order": {"agree": 3, "disagree": 0, "too_close_to_tell": 3}}, "HSE06-D3(BJ) against r²SCAN+rVV10": {"on_each_member's_sign": {"agree": 4, "disagree": 0}, "on_each_pair's_order": {"agree": 3, "disagree": 0, "too_close_to_tell": 3}, "mean_difference": -0.075, "mean_absolute_difference_as_percent_of_the_mean_size": 4.4, "mean_absolute_difference_in_changes_between_members_as_percent_of_their_mean_size": 13.3}, "rev-vdW-DF2 against r²SCAN+rVV10": {"on_each_member's_sign": {"agree": 4, "disagree": 0}, "on_each_pair's_order": {"agree": 3, "disagree": 0, "too_close_to_tell": 3}, "mean_difference": 0.337, "mean_absolute_difference_as_percent_of_the_mean_size": 19.7, "mean_absolute_difference_in_changes_between_members_as_percent_of_their_mean_size": 8.6}, "ωB97M-V against r²SCAN+rVV10": {"on_each_member's_sign": {"agree": 4, "disagree": 0}, "on_each_pair's_order": {"agree": 3, "disagree": 0, "too_close_to_tell": 3}, "mean_difference": 0.157, "mean_absolute_difference_as_percent_of_the_mean_size": 9.2, "mean_absolute_difference_in_changes_between_members_as_percent_of_their_mean_size": 6.7}, "CCSD(T) on a cluster against r²SCAN+rVV10": {"on_each_member's_sign": {"agree": 4, "disagree": 0}, "on_each_pair's_order": {"agree": 3, "disagree": 0, "too_close_to_tell": 3}, "mean_difference": 0.0775, "mean_absolute_difference_as_percent_of_the_mean_size": 4.5, "mean_absolute_difference_in_changes_between_members_as_percent_of_their_mean_size": 8.6}, "RPBE against r²SCAN+rVV10": {"on_each_member's_sign": {"agree": 4, "disagree": 0}, "on_each_pair's_order": {"agree": 3, "disagree": 0, "too_close_to_tell": 3}, "mean_difference": 0.882, "mean_absolute_difference_as_percent_of_the_mean_size": 51.4, "mean_absolute_difference_in_changes_between_members_as_percent_of_their_mean_size": 20.0}}}]}